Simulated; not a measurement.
{"formula": "BaCo2Al5", "space_group": "Immm", "property": "electric field gradients and quadrupole couplings", "method": {"name": "r²SCAN", "program": "dft", "known_error": "In our tests on 74 crystals, none a known magnet or with a U, 83 quadrupole couplings lay typically 10% from the measured ones, but small ones can be far off, and in four salts with nearly degenerate d orbitals Fe's Mössbauer splittings were mostly 1.6 to 3 times too large."}, "notes": ["The gradients are for atoms at rest. Vzz is the tensor's principal value of largest size. A coupling is the size of eQVzz/h, for the isotope's tabulated quadrupole moment Q (Stone, IAEA, INDC(NDS)-0833, 2021). A site's number counts its element's sites in the structure's order.", "The gradients are those of the magnetic state, whose order, uneven filling of the orbitals or slight distortion can give a site a gradient or an asymmetry that the structure's symmetry forbids. Where it makes a site's atoms differ, the largest is given. An NQR line leaves out the hyperfine field of that order, which would split it.", "The remaining notes are on the crystal's structure and ground state.", "r²SCAN puts the magnetic metals Cr, Fe and Co too low in energy beside many of their compounds, so one that has been made can seem unstable, most of all where that element is among its competing phases."], "caution": "Some of these results are doubtful; see the notes after them.", "structure": {"cell": {"a": 4.079, "b": 7.049, "c": 10.424}, "sites": [["Ba", "2a", 0, 0, 0], ["Co", "4j", 0.5, 0, 0.2826], ["Al", "2d", 0.5, 0, 0.5], ["Al", "8l", 0, 0.1857, 0.3198]], "relaxed_in": "r²SCAN", "starting_structure": "a calculated one from the Alexandria database"}, "values": {"sites": {"Ba": {"Vzz_1e21_V_per_m2": -8.45, "asymmetry": 0.57, "isotope": "137Ba", "quadrupole_coupling_size_MHz": 48.2, "highest_NQR_line_MHz": 25.4}, "Co": {"Vzz_1e21_V_per_m2": 1.92, "asymmetry": 0.09, "isotope": "59Co", "quadrupole_coupling_size_MHz": 19.5, "highest_NQR_line_MHz": 4.17}, "Al1": {"Vzz_1e21_V_per_m2": -6.26, "asymmetry": 0.16, "Vzz_axis": "along c (towards a neighbouring Co)", "isotope": "27Al", "quadrupole_coupling_size_MHz": 22.2, "highest_NQR_line_MHz": 6.62}, "Al2": {"Vzz_1e21_V_per_m2": 3.85, "asymmetry": 0.13, "Vzz_axis": "at 68° to its shortest bond (to Co)", "isotope": "27Al", "quadrupole_coupling_size_MHz": 13.6, "highest_NQR_line_MHz": 4.08}}}, "ground_state": {"method": "r²SCAN", "program": "dft", "energy_above_hull_meV_per_atom": 129, "magnetic_order": "antiferromagnetic"}, "notes_on_the_results": {"notes": ["By Löwdin's projections, Al1's p orbital along the axis of Vzz holds 0.84 electrons, and the two across it 0.60 each on average; Al2's p orbital along the axis of Vzz holds 0.64 electrons, and the two across it 0.78 each on average. These counts move charge from anions to cations, so they compare only between sites with like neighbours, and to about 0.03 electron. In our tests such counts followed large changes of a gradient, but not always those of about 10%.", "At Ba and Co, a coarser mesh of k-points may change the gradient by up to a quarter, or by 0.04 × 10²¹ V/m² where it is small.", "The remaining notes are on the crystal's structure and ground state.", "Only some starts reach its moments, and DFT often gives such a metal moments that the real one lacks, so this one's may not be real."]}, "run_times": {"this_property": ["r²SCAN single point with electric field gradients, 2 runs (16 atoms, spin-polarised): 32 s (650 k-points) and 32 s (288 k-points) on 16 vCPUs (AMD EPYC).", "r²SCAN single point (16 atoms, 288 k-points, spin-polarised): 25 s on 16 vCPUs (AMD EPYC).", "Together these used 24 vCPU-minutes."]}}